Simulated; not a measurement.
{"material": "Pt₃Ga on AlN(0001)", "family": "contacts to nitride semiconductors", "design": {"semiconductor": "AlN", "face": "(0001)", "contact": "Pt3Ga"}, "name": "Pt₃Ga on AlN(0001)", "semiconductor": "AlN", "semiconductor_face": "(0001)", "contact": "Pt3Ga", "contact_structure": "relaxed from COD 1523390", "contact_space_group": "P4/mbm", "spin": "none, so any magnetic order is left out", "terminating_element": null, "segregated_element": null, "method": "Periodic cells of alternating semiconductor and contact, each with two interfaces and its own orientation of the contact, which takes the strain. The learned potential PET-MAD chose each cell's endings and arrangement. Our DFT code then relaxed all but the semiconductor's middle in r²SCAN (PAW, 480 eV). A barrier joins r²SCAN's Fermi level to the bulk's HSE06 band edges through the electrostatic potential in that middle, with spin–orbit coupling in the valence edge. It is the named face's, and the interface energy is the mean of that face's and the opposite one's. The interface energy is against the bulk semiconductor and the strained contact, whose strain energy is the learned potential's, at the chemical potentials given, which are in the middle of any range that is left free, and against the pure element for any added atoms. That with no reservoir has each cell at the potentials that favour it least, of those that the two crystals allow. A relaxation has settled once its forces are under 0.12 eV/Å and the next step promises under 0.03 eV, or once they are under 0.35 eV/Å and two steps have gained under 0.03 eV.", "check_against_measurements": {"summary": "This method failed its comparison with measurements on such contacts. Against published electron barriers of 13 contacts on GaN and AlN, it was 1.16 eV off (root mean square), though studies of n-type and p-type layers differ by more than that among themselves. Within one study, the difference between two contacts was 1.00 eV off, which is worse than the 0.42 eV of predicting none. AlGaN₂, BN, most compounds and interface energies are unchecked. That comparison came before the search was made to favour stoichiometric faces, and a rerun of most of its cases was still worse than predicting none. The calculated gaps of GaN and AlN are 3.15 and 5.61 eV, against a measured 3.43 (Liu et al., MRS Proceedings) and 6.02 (Physical Review B 82, 075208, 2010). So these values are this method's, and aren't known to be a real contact's.", "properties": {}}, "notes": ["with one cell, the barrier is that of the arrangement found, and another search could give a different one", "on this polar face the barrier is rough, as the potential's slope in the semiconductor's middle is followed in a straight line to the face", "every interface is clean and at 0 K; the search lets the outer 3 to 4 Å of each crystal mix, which for a reactive metal can take up most or all of the contact, as that may be only 11 Å thick", "the search is short and can miss the lowest arrangement, and the barriers have no image lowering or band bending", "the k-mesh is shifted to leave out the zone's centre, so states at a band's very edge aren't sampled; a negative barrier means that the Fermi level lies in the band, and its size is rough", "VASP supplied the band edges' small steps from the k-mesh to the true extrema, and the spin–orbit shift", "in choosing the cells, any more or less N than a stoichiometric face has was priced at whichever end of the semiconductor's range of chemical potentials favours it least", "the search could add or remove outer atoms, so the element that meets the contact needn't be the one that usually ends this face"], "electron_barrier_eV": 3.28, "hole_barrier_eV": 2.33, "hse06_band_gap_eV": 5.61, "interface_energy_J_per_m2": 1.57, "interface_energy_with_no_reservoir_J_per_m2": 1.68, "values_are": "means over the cells", "cells_without_a_result": 0, "barrier_standard_error_eV": 0.27, "barrier_standard_error_is": "from the 0.27 eV by which such a contact's cells usually scatter", "chemical_potentials_against_the_elements_eV": {"Al": -1.63, "N": -1.63, "Pt": -0.32, "Ga": -0.96}, "cells": [{"contact_face": "(101)", "contact_strains_percent": [-2.2, -3.3], "area_angstrom2": 50.1, "formula": "Al54Ga14N54Pt40", "electron_barrier_eV": 3.28, "hole_barrier_eV": 2.33, "interface_energy_J_per_m2": 1.57, "rough_electron_barrier_at_the_opposite_face_eV": 3.67, "k_mesh": [6, 4, 1], "largest_force_eV_per_angstrom": 0.099, "relaxation_settled": true, "thickest_mixed_layer_angstrom": 0.0, "contact_atoms": 54, "contact_atoms_over_3.6_angstrom_from_the_semiconductors": 40, "structure_from_the_learned_potential": {"lattice_angstrom": [[0.0, 5.38, 0.0], [-9.318, 0.0, 0.0], [-0.081, 0.888, 38.931]], "species": ["Pt", "Ga", "Pt", "Pt", "Pt", "Ga", "Pt", "Pt", "Pt", "Pt", "Pt", "Pt", "Ga", "Ga", "N", "N", "N", "N", "N", "N", "Al", "Al", "Al", "Al", "Al", "Al", "N", "N", "N", "N", "N", "N", "Al", "Al", "Al", "Al", "Al", "Al", "N", "N", "N", "N", "N", "N", "Al", "Al", "Al", "Al", "Al", "Al", "N", "N", "N", "N", "N", "N", "Al", "Al", "Al", "Al", "Al", "Al", "N", "N", "N", "N", "N", "N", "Al", "Al", "Al", "Al", "Al", "Al", "N", "N", "N", "N", "N", "N", "Al", "Al", "Al", "Al", "Al", "Al", "N", "N", "N", "N", "N", "N", "Al", "Al", "Al", "Al", "Al", "Al", "N", "N", "N", "N", "N", "N", "Al", "Al", "Al", "Al", "Al", "Al", "N", "N", "N", "N", "N", "N", "Al", "Al", "Al", "Al", "Al", "Al", "Pt", "Pt", "Pt", "Pt", "Pt", "Pt", "Ga", "Ga", "Ga", "Pt", "Ga", "Pt", "Pt", "Pt", "Pt", "Pt", "Pt", "Ga", "Pt", "Pt", "Pt", "Pt", "Ga", "Pt", "Pt", "Ga", "Pt", "Pt", "Pt", "Pt", "Ga", "Pt", "Pt", "Ga", "Pt", "Pt", "Pt", "Pt", "Ga", "Pt"], "cartesian_positions_angstrom": [[-7.178, 0.195, -14.748], [-4.622, 1.654, -14.356], [-0.009, 1.818, -14.479], [-2.421, 3.063, -14.556], [-4.706, 4.5, -14.449], [-0.052, 4.358, -14.312], [-2.299, 0.373, -14.302], [-6.86, 2.895, -14.241], [-5.981, 0.189, -12.283], [-5.034, 2.935, -12.219], [-0.48, 0.227, -12.217], [-1.165, 2.856, -12.21], [-3.102, 4.705, -12.133], [-7.801, 1.999, -12.108], [-3.112, 5.34, -10.266], [-7.769, 2.649, -10.254], [-4.657, 2.694, -10.175], [-6.204, 0.017, -10.195], [-0.01, 0.009, -10.176], [-1.535, 2.707, -10.157], [-7.764, 4.466, -9.739], [-3.102, 1.774, -9.732], [-6.202, 1.793, -9.643], [-4.667, 4.486, -9.643], [-1.551, 4.489, -9.63], [-9.318, 1.794, -9.617], [-3.104, 1.782, -7.798], [-7.765, 4.474, -7.802], [-4.659, 4.485, -7.75], [-6.214, 1.794, -7.749], [-1.558, 4.487, -7.739], [-9.313, 1.793, -7.734], [-6.22, 5.375, -7.178], [-4.652, 2.684, -7.181], [-1.561, 2.685, -7.174], [-9.31, 5.372, -7.173], [-7.761, 2.696, -7.166], [-3.11, 0.005, -7.164], [-6.217, 5.377, -5.274], [-7.764, 2.692, -5.267], [-3.107, 5.382, -5.266], [-4.655, 2.687, -5.275], [0.004, -0.005, -5.27], [-1.557, 2.686, -5.271], [-7.764, 4.482, -4.676], [-0.001, 1.791, -4.685], [-4.661, 4.481, -4.685], [-6.21, 1.792, -4.685], [-1.553, 4.481, -4.684], [-3.107, 1.793, -4.677], [-7.765, 4.483, -2.781], [0.0, 1.793, -2.781], [-4.659, 4.483, -2.781], [-6.212, 1.793, -2.781], [-1.553, 4.483, -2.781], [-3.106, 1.793, -2.781], [-6.212, 5.38, -2.193], [-7.765, 2.69, -2.193], [-3.106, 5.38, -2.193], [-4.659, 2.69, -2.193], [0.0, 0.0, -2.193], [-1.553, 2.69, -2.193], [-6.212, 5.38, -0.294], [-7.765, 2.69, -0.294], [-3.106, 5.38, -0.294], [-4.659, 2.69, -0.294], [0.0, 0.0, -0.294], [-1.553, 2.69, -0.294], [-7.765, 4.483, 0.294], [0.0, 1.793, 0.294], [-4.659, 4.483, 0.294], [-6.212, 1.793, 0.294], [-1.553, 4.483, 0.294], [-3.106, 1.793, 0.294], [-7.765, 4.483, 2.193], [0.0, 1.793, 2.193], [-4.659, 4.483, 2.193], [-6.212, 1.793, 2.193], [-1.553, 4.483, 2.193], [-3.106, 1.793, 2.193], [-6.212, 5.38, 2.781], [-7.765, 2.69, 2.781], [-3.106, 5.38, 2.781], [-4.659, 2.69, 2.781], [0.0, 0.0, 2.781], [-1.553, 2.69, 2.781], [-6.212, 5.381, 4.689], [-7.765, 2.689, 4.678], [-3.106, 5.38, 4.677], [-4.658, 2.691, 4.687], [-0.0, 0.0, 4.687], [-1.555, 2.691, 4.689], [-7.766, 4.478, 5.269], [0.003, 1.796, 5.269], [-4.654, 4.485, 5.271], [-6.214, 1.798, 5.271], [-1.558, 4.488, 5.271], [-3.108, 1.787, 5.272], [-7.766, 4.474, 7.172], [-9.308, 1.799, 7.173], [-4.647, 4.488, 7.175], [-1.562, 4.492, 7.176], [-3.109, 1.784, 7.177], [-6.219, 1.803, 7.176], [-1.554, 2.692, 7.734], [-6.21, 5.38, 7.733], [-0.0, 5.381, 7.742], [-4.658, 2.693, 7.75], [-7.766, 2.692, 7.788], [-3.107, 0.002, 7.796], [-6.209, 5.377, 9.615], [-1.556, 2.691, 9.619], [-0.001, 0.002, 9.639], [-4.656, 2.695, 9.648], [-7.767, 2.692, 9.743], [-3.105, 0.002, 9.756], [-6.183, 1.766, 10.268], [-7.756, 4.526, 10.272], [-0.041, 1.784, 10.274], [-1.52, 4.455, 10.28], [-3.097, 1.836, 10.29], [-4.7, 4.474, 10.299], [-5.611, 1.451, 12.669], [-0.914, 4.097, 12.696], [-0.596, 1.392, 12.689], [-7.746, 5.168, 12.688], [-3.103, 2.476, 12.726], [-5.215, 4.139, 12.737], [-3.054, 5.335, 12.98], [-7.758, 2.681, 12.956], [-1.466, 2.652, 14.968], [-4.077, 1.078, 15.052], [-6.266, 5.314, 15.052], [-8.428, 1.289, 15.172], [-6.16, 2.791, 15.154], [-8.628, 3.977, 15.175], [-1.549, 0.097, 15.215], [-3.656, 3.771, 15.418], [-2.494, 1.747, 17.254], [-9.202, 0.088, 17.401], [-4.597, 0.035, 17.525], [-6.915, 1.418, 17.496], [-6.999, 4.118, 17.469], [-0.001, 2.711, 17.554], [-4.719, 2.802, 17.588], [-2.107, 4.414, 17.791], [-0.982, 1.051, 19.545], [-7.702, 2.681, 19.703], [-3.094, 2.732, 19.821], [-5.424, 1.362, 19.846], [-5.485, 4.051, 19.8], [-7.816, 0.046, 19.843], [-3.215, 5.384, 19.933], [-0.606, 3.739, 20.112], [-8.794, 1.718, 21.871], [-6.216, 0.121, 22.043], [-1.613, 0.071, 22.094], [-3.935, 1.469, 22.245], [-4.004, 4.146, 22.112], [-6.323, 2.762, 22.128], [-1.712, 2.776, 22.232], [-8.452, 4.419, 22.416]]}, "structure_relaxed_in_r2scan": {"lattice_angstrom": [[0.0, 5.38, 0.0], [-9.318, 0.0, 0.0], [-0.135, 0.898, 38.964]], "species": ["Pt", "Ga", "Pt", "Pt", "Pt", "Ga", "Pt", "Pt", "Pt", "Pt", "Pt", "Pt", "Ga", "Ga", "N", "N", "N", "N", "N", "N", "Al", "Al", "Al", "Al", "Al", "Al", "N", "N", "N", "N", "N", "N", "Al", "Al", "Al", "Al", "Al", "Al", "N", "N", "N", "N", "N", "N", "Al", "Al", "Al", "Al", "Al", "Al", "N", "N", "N", "N", "N", "N", "Al", "Al", "Al", "Al", "Al", "Al", "N", "N", "N", "N", "N", "N", "Al", "Al", "Al", "Al", "Al", "Al", "N", "N", "N", "N", "N", "N", "Al", "Al", "Al", "Al", "Al", "Al", "N", "N", "N", "N", "N", "N", "Al", "Al", "Al", "Al", "Al", "Al", "N", "N", "N", "N", "N", "N", "Al", "Al", "Al", "Al", "Al", "Al", "N", "N", "N", "N", "N", "N", "Al", "Al", "Al", "Al", "Al", "Al", "Pt", "Pt", "Pt", "Pt", "Pt", "Pt", "Ga", "Ga", "Ga", "Pt", "Ga", "Pt", "Pt", "Pt", "Pt", "Pt", "Pt", "Ga", "Pt", "Pt", "Pt", "Pt", "Ga", "Pt", "Pt", "Ga", "Pt", "Pt", "Pt", "Pt", "Ga", "Pt", "Pt", "Ga", "Pt", "Pt", "Pt", "Pt", "Ga", "Pt"], "cartesian_positions_angstrom": [[-7.171, 0.176, -14.761], [-4.638, 1.617, -14.316], [-0.008, 1.783, -14.501], [-2.46, 2.976, -14.646], [-4.693, 4.48, -14.492], [-0.029, 4.318, -14.283], [-2.262, 0.291, -14.271], [-6.867, 2.886, -14.242], [-5.992, 0.178, -12.302], [-4.998, 2.94, -12.22], [-0.439, 0.258, -12.205], [-1.208, 2.879, -12.264], [-3.118, 4.694, -12.114], [-7.809, 1.998, -12.105], [-3.112, 5.353, -10.256], [-7.767, 2.661, -10.251], [-4.661, 2.708, -10.161], [-6.208, 0.027, -10.196], [-0.012, 0.019, -10.16], [-1.538, 2.716, -10.173], [-7.766, 4.476, -9.731], [-3.102, 1.786, -9.727], [-6.203, 1.799, -9.64], [-4.672, 4.498, -9.636], [-1.55, 4.491, -9.629], [-9.323, 1.805, -9.618], [-3.103, 1.79, -7.79], [-7.765, 4.48, -7.792], [-4.66, 4.494, -7.741], [-6.216, 1.799, -7.742], [-1.56, 4.49, -7.734], [-9.315, 1.802, -7.729], [-6.222, 5.381, -7.174], [-4.652, 2.69, -7.18], [-1.562, 2.69, -7.17], [-9.311, 5.378, -7.174], [-7.762, 2.702, -7.163], [-3.109, 0.012, -7.162], [-6.217, 5.38, -5.27], [-7.764, 2.696, -5.263], [-3.107, 5.385, -5.263], [-4.656, 2.691, -5.273], [0.003, -0.001, -5.27], [-1.557, 2.69, -5.268], [-7.765, 4.486, -4.677], [-0.001, 1.794, -4.685], [-4.661, 4.485, -4.686], [-6.211, 1.795, -4.685], [-1.553, 4.484, -4.685], [-3.107, 1.796, -4.678], [-7.765, 4.483, -2.781], [0.0, 1.793, -2.781], [-4.659, 4.483, -2.781], [-6.212, 1.793, -2.781], [-1.553, 4.483, -2.781], [-3.106, 1.793, -2.781], [-6.212, 5.38, -2.193], [-7.765, 2.69, -2.193], [-3.106, 5.38, -2.193], [-4.659, 2.69, -2.193], [0.0, 0.0, -2.193], [-1.553, 2.69, -2.193], [-6.212, 5.38, -0.294], [-7.765, 2.69, -0.294], [-3.106, 5.38, -0.294], [-4.659, 2.69, -0.294], [0.0, 0.0, -0.294], [-1.553, 2.69, -0.294], [-7.765, 4.483, 0.294], [0.0, 1.793, 0.294], [-4.659, 4.483, 0.294], [-6.212, 1.793, 0.294], [-1.553, 4.483, 0.294], [-3.106, 1.793, 0.294], [-7.765, 4.483, 2.193], [0.0, 1.793, 2.193], [-4.659, 4.483, 2.193], [-6.212, 1.793, 2.193], [-1.553, 4.483, 2.193], [-3.106, 1.793, 2.193], [-6.212, 5.38, 2.781], [-7.765, 2.69, 2.781], [-3.106, 5.38, 2.781], [-4.659, 2.69, 2.781], [0.0, 0.0, 2.781], [-1.553, 2.69, 2.781], [-6.213, 5.379, 4.687], [-7.766, 2.689, 4.676], [-3.106, 5.379, 4.675], [-4.66, 2.689, 4.684], [-0.001, -0.0, 4.684], [-1.554, 2.69, 4.688], [-7.768, 4.477, 5.27], [0.004, 1.794, 5.27], [-4.654, 4.484, 5.269], [-6.217, 1.797, 5.272], [-1.558, 4.487, 5.272], [-3.109, 1.787, 5.27], [-7.772, 4.472, 7.171], [-9.309, 1.794, 7.171], [-4.649, 4.485, 7.17], [-1.563, 4.491, 7.174], [-3.113, 1.781, 7.171], [-6.221, 1.801, 7.175], [-1.556, 2.687, 7.732], [-6.213, 5.376, 7.732], [-0.002, 5.38, 7.752], [-4.66, 2.692, 7.752], [-7.769, 2.69, 7.795], [-3.11, -0.001, 7.8], [-6.214, 5.373, 9.606], [-1.558, 2.684, 9.606], [-0.003, 0.002, 9.651], [-4.661, 2.693, 9.649], [-7.771, 2.691, 9.742], [-3.11, -0.002, 9.748], [-6.189, 1.762, 10.26], [-7.756, 4.522, 10.28], [-0.047, 1.787, 10.288], [-1.528, 4.447, 10.27], [-3.1, 1.83, 10.28], [-4.705, 4.474, 10.298], [-5.609, 1.424, 12.654], [-0.938, 4.094, 12.676], [-0.552, 1.407, 12.726], [-7.722, 5.143, 12.711], [-3.07, 2.45, 12.713], [-5.193, 4.127, 12.742], [-3.049, 5.33, 12.942], [-7.729, 2.658, 12.943], [-1.472, 2.604, 15.021], [-4.03, 1.092, 15.018], [-6.184, 5.28, 15.086], [-8.348, 1.183, 15.25], [-6.14, 2.753, 15.162], [-8.649, 3.873, 15.086], [-1.508, 0.062, 15.204], [-3.648, 3.785, 15.374], [-2.463, 1.731, 17.263], [-9.256, 0.121, 17.396], [-4.622, 0.098, 17.507], [-6.883, 1.567, 17.623], [-7.058, 4.264, 17.36], [0.004, 2.771, 17.532], [-4.685, 2.83, 17.513], [-2.161, 4.405, 17.775], [-0.942, 1.071, 19.539], [-7.731, 2.67, 19.763], [-3.102, 2.706, 19.832], [-5.364, 1.236, 19.958], [-5.535, 3.921, 19.671], [-7.797, 0.013, 19.837], [-3.169, 5.373, 19.91], [-0.632, 3.763, 20.101], [-8.793, 1.721, 21.882], [-6.26, 0.13, 22.086], [-1.642, 0.108, 22.108], [-3.907, 1.586, 22.335], [-4.068, 4.261, 22.015], [-6.331, 2.794, 22.132], [-1.695, 2.81, 22.218], [-8.499, 4.422, 22.43]]}}], "notes_on_the_results": {"notes": ["the search could add or remove atoms at the chemical potentials given, as if from a reservoir, and the interface energy includes what that gained; had the two crystals been their only source, with pure elements left over, the same cells would give 1.68 J/m², or less if those elements reacted in turn"]}, "run_times": ["structure search with the learned potential PET-MAD (162 atoms): 867 s on 16 vCPUs (AMD EPYC).", "r²SCAN relaxation in our DFT code (162 atoms): 183 s on 16 vCPUs (AMD EPYC).", "r²SCAN single point in our DFT code (162 atoms): 874 s on 16 vCPUs (AMD EPYC)."]}